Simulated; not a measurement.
{"formula": "Ti3Au4Sn4", "space_group": "I-42m", "property": "effective masses", "method": {"name": "r²SCAN without spin–orbit coupling or phonons, as the bare bands' conductivity masses, averaged over each edge's carriers at 300 K", "program": "The DFT code and BoltzTraP2 26.3.1", "known_error": "In our tests against HSE06 with spin–orbit coupling, r²SCAN's mean masses were 8% off for the electrons of 12 semiconductors and 13% off for the holes of nine, which were mostly too light."}, "notes": ["A carrier's mass is the harmonic mean over directions.", "The distance to the next band is the least at one k-point, among the states within 0.1 eV of the edge.", "Values are capped at 50 mₑ. A heavier mass is only rough, and the interpolation's noise can make it far too light.", "Coordinates of k are in the reciprocal axes of the conventional cell.", "The remaining notes are on the crystal's structure and ground state.", "In an intermetallic compound, boride, carbide or silicide of a transition metal, the gap in r²SCAN can be too wide as well as too narrow."], "structure": {"cell": {"a": 6.283, "c": 12.554}, "sites": [["Ti", "2a", 0, 0, 0], ["Ti", "4d", 0, 0.5, 0.25], ["Au", "8i", 0.2337, 0.2337, 0.1288], ["Sn", "4c", 0, 0.5, 0], ["Sn", "4e", 0, 0, 0.2687]], "relaxed_in": "r²SCAN", "starting_structure": "a calculated one from the Open Quantum Materials Database"}, "values": {"electron_mass_mₑ": 1.0, "electron_masses_by_direction_mₑ": {"in the ab plane": 1.4, "along c": 0.69}, "electron_density_of_states_mass_mₑ": 1.8, "effective_density_of_conduction_states_at_300_K_per_cm3": 6e+19, "conduction_bottom_at": "zone-boundary point k = (0, 0, 1)", "distance_to_the_next_conduction_band_eV": 0.0, "hole_mass_mₑ": 0.81, "hole_masses_by_direction_mₑ": {"in the ab plane": 0.54, "along c": "over 50"}, "hole_density_of_states_mass_mₑ": 2.2, "effective_density_of_valence_states_at_300_K_per_cm3": 8.2e+19, "valence_top_at": "zone-boundary point k = (0.5, 0.5, 0)", "distance_to_the_next_valence_band_eV": 0.22}, "ground_state": {"method": "r²SCAN", "program": "dft", "energy_above_hull_meV_per_atom": 0, "magnetic_order": "none"}, "notes_on_the_results": {"notes": ["Two bands meet at the conduction bottom, to within 5 meV.", "Holes, whose edge lies at the zone-boundary point k = (0.5, 0.5, 0): 0.54 mₑ in the ab plane and 150 along c, with a harmonic mean of 0.81. Their density-of-states mass, with all bands and valleys, is 2.21 mₑ. At the edge's own wavevector, the next band lies 0.31 eV lower. Among the states within 0.1 eV of the edge, that vertical distance falls to about 0.22 eV."]}, "run_times": {"this_property": ["r²SCAN single point with band energies, 2 runs (11 atoms, 5×5×5 k-mesh): 29 s (bands at 27 k-points) and 36 s (bands at 40 k-points) on 4 vCPUs (Intel Xeon).", "r²SCAN single point with band energies, 4 runs (11 atoms, 5×5×5 k-mesh): from 19 s (bands at 161 k-points) to 33 s (bands at 320 k-points) on 16 vCPUs, summing to 98 s.", "BoltzTraP2, band interpolation and Boltzmann transport (11 atoms, 9 bands, 401 irreducible k-points): 13 s on 4 vCPUs (Intel Xeon).", "Together these used 31 vCPU-minutes."]}}